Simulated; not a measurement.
{"formula": "LiIn2TiCl6", "space_group": "P-1", "property": "effective masses", "method": {"name": "r²SCAN+U without spin–orbit coupling or phonons, as the bare bands' conductivity masses, averaged over each edge's carriers at 300 K", "program": "The DFT code and BoltzTraP2 26.3.1"}, "notes": ["A carrier's mass is the harmonic mean over directions.", "The distance to the next band is the least at one k-point, among the states within 0.1 eV of the edge.", "Spin–orbit coupling on its heavy atoms can change the masses markedly.", "The moments are held in their order, which a real crystal may have lost at 300 K. Another order, even of nearly the same energy, can halve or double a heavy mass.", "Values are capped at 50 mₑ. A heavier mass is only rough, and the interpolation's noise can make it far too light.", "These masses can depend strongly on the U, and with the same U two codes differed by a quarter in one of our tests. Real carriers in such a crystal may hop as small polarons, which are left out.", "The remaining notes are on the crystal's structure and ground state.", "In our tests on five chlorides and bromides, the gap in r²SCAN with a U was up to 1.5 eV too narrow.", "r²SCAN+U can choose the wrong magnetic order, or give one to a crystal that really has none.", "A U can give moments to a compound with one d electron that really has none, as it does the metal SrVO₃, and VO₂, whose ions really pair.", "With a U, an order of the d orbitals can distort a crystal far more than it really does."], "caution": "Some of these results are doubtful; see the notes after them.", "values": {"electron_mass_mₑ": 5.7, "electron_masses_by_direction_mₑ": {"at 7° from c": 3.1, "at 10° from [111]": 5.1, "along [1−10]": "over 50"}, "electron_density_of_states_mass_mₑ": 4.9, "effective_density_of_conduction_states_at_300_K_per_cm3": 2.8e+20, "distance_to_the_next_conduction_band_of_its_spin_eV": 0.02, "hole_mass_mₑ": 4.5, "hole_masses_by_direction_mₑ": {"at 9° from [110]": 2.4, "at 9° from the normal to the ab plane": 4.5, "at 2° from [1−10]": 39}, "hole_density_of_states_mass_mₑ": 4.6, "effective_density_of_valence_states_at_300_K_per_cm3": 2.5e+20, "distance_to_the_next_valence_band_of_its_spin_eV": 0.53}, "structure": {"cell": {"a": 6.924, "b": 6.939, "c": 7.055, "alpha": 118.89, "beta": 119.22, "gamma": 90.62}, "sites": [["Li", "1a", 0, 0, 0], ["In", "2i", 0.2528, 0.7641, 0.5168], ["Ti", "1e", 0.5, 0.5, 0], ["Cl", "2i", 0.2274, 0.3055, 0.0176], ["Cl", "2i", 0.245, 0.2474, 0.5177], ["Cl", "2i", 0.2946, 0.7873, 0.9995]], "relaxed_in": "r²SCAN+U (U = 1.4 eV on Ti)", "starting_structure": "a calculated one from the Alexandria database"}, "ground_state": {"method": "r²SCAN+U", "program": "dft", "energy_above_hull_meV_per_atom": 2, "magnetic_order": "antiferromagnetic"}, "notes_on_the_results": {"notes": ["Electrons: 3.14 mₑ at 7° from c, 5.08 at 10° from [111] and 74 along [1−10], with a harmonic mean of 5.67. Their density-of-states mass, with all bands and valleys, is 4.94 mₑ. At the edge's own wavevector, the next band of its spin lies 0.12 eV higher. Among the states within 0.1 eV of the edge, that vertical distance falls to about 0.02 eV.", "The magnetic cell is twice as large as the crystal's primitive cell. That folds the bands, so the next band can be the same one, brought from another wavevector.", "The remaining notes are on the crystal's structure and ground state.", "The crystal's relaxation began in space group R-3 with 10 atoms in the primitive cell, and didn't keep that symmetry."], "on_the_method": {"known_error": "We have no test on magnets or on bands as narrow as its electrons' and holes', whose masses depend strongly on the functional and the U, and whose real carriers often hop as small polarons."}}, "run_times": {"this_property": ["r²SCAN+U single point with band energies, 5 runs (20 atoms, 90 k-points, spin-polarised): from 34 s (bands at 56 k-points) to 96 s (bands at 308 k-points) on 16 vCPUs (Intel Xeon), summing to 5.5 min.", "BoltzTraP2, band interpolation and Boltzmann transport (20 atoms, 6 bands, 421 irreducible k-points): 3 s on 4 vCPUs (Intel Xeon).", "Together these used 88 vCPU-minutes."]}}